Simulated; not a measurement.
{"material": "amorphous SiO₂/largely crystalline HfO₂ with an oxide layer of 75% Ge and 25% Y", "family": "dipole layers between amorphous silica and largely crystalline hafnia", "design": {"dopant": "Ge", "codopant": "Y", "share": 25}, "added_cations_1e14_per_cm2": {"Ge": 5.44, "Y": 1.81}, "method": "Learned potentials made this structure. NEP89 quenched the two films, and PET-MAD relaxed them, and then, with every mass set to 25 u, melted the middle of the stack at 5000 K, held it at 3200 K for 4.5 ps, cooled it to 1400 K in 9 ps and then to 100 K, and relaxed it. r²SCAN at 500 eV (PAW, Γ point, dipole correction) then relaxed it for up to 12 steps, towards 0.12 eV/Å. Atoms tagged 0 stayed where the potentials put them, and those tagged 2 moved as one body. The undoped stacks' and crystalline oxides' values were calculated beforehand in the DFT code, with the same PAW files. A threshold shift is the vacuum step of a blank, which is the same stack with a layer of HfO₂, less this stack's.", "check_against_measurements": "This method missed its check: for six elements, differences between mean shifts were 0.32 V off, where 0.25 was allowed and predicting no change gives 0.44. That supports a large change's direction, and not its size. The other quantities are unchecked. No measured shift was compared for Ge. Measured with Y alone, in other stacks: −0.14 V for 0.1 nm of its oxide, and −0.22 V for 0.7 nm (Zheng et al., IEEE Transactions on Electron Devices, 2022).", "limits": "There is no silicon channel, gate metal or fixed charge, and the layer was put at the interface by hand. The potentials have no explicit long-range electrostatics. PET-MAD's energies favour large dipoles more than r²SCAN's do, so it probably exaggerates differences between layers. The slab's free faces can set its gap. The melt's height is fixed by an assumed volume for each oxide, which the added thickness mostly repeats.", "note": "This is one small glass. Its step scatters from glass to glass by 0.6 to 1.2 V, depending on the layer, so only the mean of many is a prediction. A state's shares are as the DFT code divides it among the atoms, and another division would give other shares.", "zero_of_the_shifts": "The blank only adds HfO₂ to HfO₂, which should shift nothing, yet its vacuum step lies 0.26 ± 0.05 V from that of the stack with no layer, for an unknown cause. So the zero of these shifts is unsure by about that much, and those from the blank were mostly more negative than the measured ones. This layer's mean shift is negative from the blank and positive from the stack with no layer, so the calculation doesn't show which way it moves a threshold.", "threshold_shift_of_all_cells_V": {"mean": -0.084, "standard_error": 0.071, "cells": 126, "mean_from_the_stack_with_no_layer": 0.177}, "r2SCAN": {"vacuum_step_hafnia_less_silica_eV": -2.347, "slab_gap_eV": 2.206, "highest_filled_state_shares": {"O": 0.95, "Si": 0.05, "Hf": 0.0, "Ge": 0.0, "Y": 0.0}, "lowest_empty_state_shares": {"O": 0.59, "Si": 0.02, "Hf": 0.05, "Ge": 0.31, "Y": 0.02}, "threshold_shift_V": 1.058, "largest_force_left_eV_per_angstrom": 0.237, "dopants": {"Ge": {"effective_coordination_number": 3.98, "oxygen_bond_angstrom": 1.763, "share_of_its_oxygens_on_Si": 0.18, "share_of_its_oxygens_on_Hf": 0.29}, "Y": {"effective_coordination_number": 4.96, "oxygen_bond_angstrom": 2.252, "share_of_its_oxygens_on_Si": 0.11, "share_of_its_oxygens_on_Hf": 0.67}}, "Si_O_Si_bridges": 47, "oxygens_on_one_Si": 3, "O_O_bonds": 0}, "structure_from_the_learned_potentials": {"cell_angstrom": [10.5, 10.5, 29.0], "elements": "O O O Si O Si Si Si Si O O O Si O O Si O O Si O Si O O Si O Si O Si O Si O O O O O Si O O Si O Si O O O O O O Si O O O O O O O Si O Si Si Si Si O Si O O O O O Si O O O O Hf O Hf Hf O O O O O O O O O Hf Hf O O O Hf O Hf O O O O Hf O Hf O O O Hf O Hf Hf O O O O Hf Hf Hf O Hf Hf O Hf O O O Hf Hf Hf O O O Hf O Hf O O O O O O O O Hf O O O O Ge O O O O O O O O Ge O Y Y Ge O Ge Ge O O Ge O O", "tags": "10100111100101111100001100001000111111010101001000010001111010110101010022122122122221112121112222212211211121221221111211112212122111212111122211111111111111111111111", "positions_angstrom": [[3.35, 4.737, 10.406], [8.64, 5.703, 7.532], [2.134, 9.725, 9.278], [5.654, 4.928, 6.722], [6.681, 10.021, 8.832], [5.929, 0.93, 9.136], [0.004, 3.982, 11.939], [4.419, 4.957, 11.602], [1.852, 5.314, 9.646], [6.353, 4.644, 8.169], [8.553, 8.902, 7.414], [0.515, 2.452, 12.097], [1.719, 0.686, 8.513], [8.251, 0.564, 12.131], [6.012, 4.493, 11.338], [9.321, 10.077, 11.416], [4.496, 0.609, 9.924], [0.366, 10.449, 11.742], [2.967, 1.622, 5.944], [2.766, 3.223, 5.633], [8.082, 9.222, 8.911], [2.188, 3.916, 8.002], [7.842, 7.836, 9.734], [1.252, 1.262, 11.349], [8.873, 7.211, 5.385], [7.969, 4.474, 8.379], [9.904, 9.843, 5.373], [2.728, 4.519, 6.587], [8.854, 3.964, 12.094], [0.227, 0.651, 5.914], [0.451, 7.987, 6.754], [4.494, 1.259, 5.451], [7.003, 2.523, 13.142], [9.13, 10.102, 9.803], [8.269, 4.601, 9.901], [2.76, 8.178, 9.4], [1.377, 1.603, 9.796], [6.277, 8.425, 11.728], [8.563, 2.838, 5.991], [2.758, 1.0, 12.024], [8.208, 5.837, 5.961], [6.751, 1.75, 10.342], [2.876, 1.287, 7.538], [5.443, 0.74, 12.347], [8.455, 3.114, 7.605], [5.592, 3.574, 5.857], [0.403, 4.632, 13.372], [9.53, 8.482, 6.2], [0.432, 0.506, 7.53], [6.58, 5.996, 5.914], [1.726, 0.815, 5.252], [2.143, 6.984, 10.325], [4.114, 5.325, 6.848], [0.811, 6.047, 8.541], [7.326, 1.817, 5.576], [7.714, 7.764, 11.35], [3.853, 9.285, 12.115], [4.159, 0.3, 11.476], [4.73, 8.022, 11.437], [1.43, 6.865, 7.289], [6.884, 1.423, 11.968], [1.761, 5.754, 6.138], [7.626, 4.777, 11.354], [0.715, 4.653, 10.679], [8.563, 4.352, 5.305], [3.985, 4.062, 12.93], [5.712, 1.647, 7.689], [4.34, 8.249, 9.887], [5.797, 2.002, 6.118], [8.944, 8.61, 11.986], [2.737, 7.598, 7.919], [9.898, 2.016, 5.61], [8.201, 3.204, 21.935], [9.675, 10.203, 23.319], [1.016, 9.851, 17.848], [9.677, 3.203, 23.319], [1.838, 8.453, 22.216], [6.833, 8.592, 19.844], [0.471, 4.951, 23.687], [2.951, 6.703, 21.932], [3.651, 1.128, 15.519], [5.672, 6.705, 21.738], [8.53, 1.455, 23.748], [3.278, 4.953, 23.746], [8.199, 6.706, 21.936], [4.288, 5.202, 19.656], [5.307, 3.324, 19.643], [2.599, 8.558, 18.403], [0.47, 8.454, 23.69], [3.718, 10.215, 18.063], [5.67, 10.204, 21.738], [5.295, 10.285, 19.606], [4.263, 8.382, 19.666], [0.152, 6.574, 19.671], [0.424, 3.203, 21.731], [5.719, 1.453, 23.695], [2.953, 3.204, 21.931], [8.53, 8.456, 23.748], [4.424, 3.202, 23.322], [4.354, 1.554, 19.653], [7.088, 1.455, 22.223], [3.277, 1.454, 23.745], [4.481, 6.548, 12.021], [9.427, 8.458, 16.396], [7.089, 4.954, 22.222], [8.798, 10.272, 18.042], [5.568, 6.834, 19.604], [8.311, 8.196, 18.19], [0.422, 10.202, 21.732], [6.817, 5.018, 20.117], [0.422, 6.704, 21.733], [8.531, 4.956, 23.747], [4.362, 1.445, 17.262], [7.086, 8.455, 22.225], [1.84, 4.952, 22.216], [1.417, 1.405, 20.071], [2.788, 5.001, 18.326], [0.111, 10.27, 19.634], [9.547, 4.84, 19.986], [4.422, 10.203, 23.322], [9.575, 8.368, 19.719], [6.117, 0.526, 17.797], [1.623, 4.844, 20.031], [8.118, 4.865, 18.542], [1.839, 1.454, 22.216], [9.675, 6.704, 23.319], [3.773, 6.841, 17.423], [5.719, 4.953, 23.692], [1.638, 6.842, 15.508], [4.422, 6.702, 23.322], [5.674, 3.203, 21.738], [7.882, 1.601, 18.382], [9.558, 6.742, 14.403], [6.822, 1.422, 20.105], [3.277, 8.453, 23.744], [1.58, 8.562, 20.111], [0.47, 1.454, 23.687], [6.685, 3.325, 18.172], [9.209, 3.179, 18.086], [9.44, 1.438, 19.801], [0.218, 3.057, 19.604], [2.95, 10.204, 21.932], [8.199, 10.204, 21.935], [5.718, 8.453, 23.697], [0.864, 1.704, 15.497], [3.418, 7.068, 15.674], [7.793, 6.277, 11.915], [8.024, 1.65, 15.881], [9.332, 6.442, 18.069], [5.532, 3.213, 15.367], [3.687, 8.692, 15.229], [4.04, 3.372, 17.939], [2.758, 4.045, 15.647], [8.036, 4.42, 14.849], [7.232, 2.84, 14.861], [4.496, 5.925, 14.912], [2.674, 10.279, 14.285], [9.972, 0.147, 16.16], [0.149, 7.775, 15.286], [1.422, 3.418, 17.879], [1.216, 3.27, 16.105], [9.674, 5.01, 14.561], [10.49, 4.505, 16.013], [0.667, 9.368, 14.704], [4.226, 4.21, 14.659], [1.532, 6.703, 18.264], [6.847, 6.662, 18.059]]}, "structure_after_r2SCAN": {"cell_angstrom": [10.5, 10.5, 29.0], "elements": "O O O Si O Si Si Si Si O O O Si O O Si O O Si O Si O O Si O Si O Si O Si O O O O O Si O O Si O Si O O O O O O Si O O O O O O O Si O Si Si Si Si O Si O O O O O Si O O O O Hf O Hf Hf O O O O O O O O O Hf Hf O O O Hf O Hf O O O O Hf O Hf O O O Hf O Hf Hf O O O O Hf Hf Hf O Hf Hf O Hf O O O Hf Hf Hf O O O Hf O Hf O O O O O O O O Hf O O O O Ge O O O O O O O O Ge O Y Y Ge O Ge Ge O O Ge O O", "tags": "10100111100101111100001100001000111111010101001000010001111010110101010022122122122221112121112222212211211121221221111211112212122111212111122211111111111111111111111", "positions_angstrom": [[3.448, 4.684, 10.236], [8.64, 5.703, 7.532], [2.121, 9.726, 9.278], [5.654, 4.928, 6.722], [6.681, 10.021, 8.832], [5.923, 0.928, 9.132], [0.067, 4.028, 11.822], [4.506, 4.99, 11.411], [1.916, 5.175, 9.478], [6.353, 4.644, 8.169], [8.553, 8.902, 7.414], [0.715, 2.574, 12.218], [1.719, 0.686, 8.513], [8.218, 0.651, 12.15], [6.102, 4.502, 11.24], [9.282, 10.17, 11.399], [4.502, 0.612, 9.94], [0.306, 10.595, 11.715], [2.967, 1.622, 5.944], [2.766, 3.223, 5.633], [8.082, 9.222, 8.911], [2.188, 3.916, 8.002], [7.924, 7.822, 9.722], [1.281, 1.336, 11.36], [8.873, 7.211, 5.385], [7.969, 4.474, 8.379], [9.904, 9.843, 5.373], [2.728, 4.519, 6.587], [8.922, 3.841, 11.979], [0.227, 0.651, 5.914], [0.451, 7.987, 6.754], [4.494, 1.259, 5.451], [6.917, 2.663, 13.088], [9.09, 10.16, 9.791], [8.353, 4.673, 9.866], [2.769, 8.167, 9.4], [1.408, 1.634, 9.798], [6.359, 8.441, 11.664], [8.563, 2.838, 5.991], [2.771, 0.985, 12.045], [8.208, 5.837, 5.961], [6.733, 1.779, 10.326], [2.876, 1.287, 7.538], [5.435, 0.788, 12.368], [8.455, 3.114, 7.605], [5.592, 3.574, 5.857], [0.36, 5.067, 13.04], [9.53, 8.482, 6.2], [0.432, 0.506, 7.53], [6.58, 5.996, 5.914], [1.726, 0.815, 5.252], [2.222, 6.931, 10.296], [4.114, 5.325, 6.848], [0.811, 6.047, 8.541], [7.326, 1.817, 5.576], [7.8, 7.766, 11.338], [3.937, 9.254, 12.056], [4.179, 0.278, 11.489], [4.819, 8.06, 11.308], [1.43, 6.865, 7.289], [6.848, 1.504, 11.957], [1.761, 5.754, 6.138], [7.713, 4.772, 11.318], [0.806, 4.478, 10.497], [8.563, 4.352, 5.305], [4.031, 4.252, 12.823], [5.712, 1.647, 7.689], [4.378, 8.308, 9.781], [5.797, 2.002, 6.118], [8.973, 8.689, 11.976], [2.737, 7.598, 7.919], [9.898, 2.016, 5.61], [8.334, 3.917, 21.74], [9.807, 10.916, 23.124], [1.085, 10.519, 17.579], [9.809, 3.916, 23.124], [1.97, 9.166, 22.021], [6.946, 9.254, 19.718], [0.603, 5.664, 23.492], [3.083, 7.416, 21.737], [3.887, 1.772, 15.368], [5.804, 7.418, 21.543], [8.662, 2.167, 23.553], [3.411, 5.666, 23.551], [8.332, 7.419, 21.741], [4.399, 5.879, 19.523], [5.432, 4.032, 19.483], [2.73, 9.29, 18.023], [0.602, 9.166, 23.495], [3.752, 11.045, 17.957], [5.803, 10.916, 21.544], [5.379, 10.97, 19.436], [4.404, 9.036, 19.26], [0.302, 7.278, 19.461], [0.556, 3.915, 21.536], [5.851, 2.166, 23.5], [3.085, 3.916, 21.736], [8.662, 9.168, 23.553], [4.557, 3.915, 23.127], [4.517, 2.263, 19.552], [7.22, 2.167, 22.028], [3.41, 2.167, 23.55], [4.62, 6.558, 11.795], [9.368, 9.051, 16.185], [7.222, 5.667, 22.027], [8.889, 10.922, 17.848], [5.679, 7.503, 19.42], [8.404, 8.871, 18.051], [0.554, 10.915, 21.538], [6.945, 5.694, 19.928], [0.554, 7.416, 21.538], [8.663, 5.669, 23.552], [4.548, 2.168, 17.11], [7.218, 9.167, 22.03], [1.972, 5.664, 22.021], [1.553, 2.114, 19.876], [2.907, 5.639, 18.166], [0.294, 10.939, 19.42], [9.666, 5.544, 19.802], [4.554, 10.916, 23.128], [9.716, 9.063, 19.537], [6.234, 1.141, 17.662], [1.722, 5.559, 19.852], [8.245, 5.545, 18.358], [1.971, 2.166, 22.021], [9.808, 7.416, 23.124], [3.905, 7.152, 17.16], [5.852, 5.665, 23.497], [1.522, 7.27, 15.247], [4.555, 7.415, 23.127], [5.806, 3.915, 21.543], [8.001, 2.258, 18.222], [9.486, 7.185, 14.305], [6.975, 2.114, 19.936], [3.41, 9.166, 23.549], [1.759, 9.313, 19.856], [0.602, 2.167, 23.492], [6.771, 3.975, 17.982], [9.3, 3.856, 17.935], [9.585, 2.088, 19.595], [0.317, 3.738, 19.43], [3.082, 10.916, 21.737], [8.331, 10.917, 21.74], [5.85, 9.166, 23.502], [1.058, 2.157, 15.402], [3.263, 7.53, 15.543], [7.93, 6.271, 11.906], [8.085, 2.25, 15.764], [9.454, 7.124, 17.897], [5.617, 3.904, 15.249], [3.243, 9.283, 15.743], [4.123, 4.036, 17.805], [2.81, 4.593, 15.469], [8.033, 4.875, 14.426], [7.238, 3.332, 14.671], [4.313, 6.561, 14.515], [2.57, 10.993, 14.459], [9.913, 0.712, 15.92], [0.076, 8.294, 15.092], [1.478, 4.09, 17.688], [1.303, 3.796, 15.94], [9.683, 5.46, 14.263], [10.433, 4.825, 15.701], [0.592, 9.886, 14.512], [4.256, 4.779, 14.461], [1.664, 7.413, 18.038], [6.957, 7.338, 17.887]]}, "run_times": ["melt and quench of 2 cells with the learned potential PET-MAD, 64 runs (167 atoms): 2,322 to 6,673 s each on 4 vCPUs (AMD EPYC, Intel Xeon).", "r²SCAN relaxation, 127 runs (167 atoms): 107 to 737 s each on 16 vCPUs (AMD EPYC, Intel Xeon).", "HSE06 single point, 4 runs (167 atoms): 471 to 529 s each on 16 vCPUs (AMD EPYC)."]}